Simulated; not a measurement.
{"material": "PdBi₂ on SiGe(001)", "family": "metallic compounds on silicon and germanium", "design": {"semiconductor": "SiGe", "face": "(001)", "contact": "PdBi2"}, "name": "PdBi₂ on SiGe(001)", "semiconductor": "SiGe", "semiconductor_face": "(001)", "contact": "PdBi2", "contact_structure": "relaxed from COD 9012855", "contact_space_group": "C2/m", "spin": "none, so any magnetic order is left out", "terminating_element": null, "segregated_element": null, "method": "Periodic cells of alternating semiconductor and contact, each with two interfaces and its own orientation of the contact, which takes the strain. The learned potential PET-MAD chose each cell's endings and arrangement. Our DFT code then relaxed all but the semiconductor's middle in r²SCAN (PAW, 480 eV). A barrier joins r²SCAN's Fermi level to the bulk's HSE06 band edges through the electrostatic potential in that middle, with spin–orbit coupling in the valence edge. It and the interface energy are means of the cell's two interfaces. The interface energy is against the bulk semiconductor and the strained contact, whose strain energy is the learned potential's, at the chemical potentials given, which are in the middle of any range that is left free, and against the pure element for any added atoms. That with no reservoir has each cell at the potentials that favour it least, of those that the two crystals allow. A relaxation has settled once its forces are under 0.12 eV/Å and the next step promises under 0.03 eV, or once they are under 0.35 eV/Å and two steps have gained under 0.03 eV.", "check_against_measurements": {"summary": "This method failed its comparison with measurements on such contacts. Against published barriers of 12 compound contacts on Si and Ge, half of them sputtered nitrides and most with one reading, it was 0.30 eV off (root mean square). The difference between two contacts was 0.36 eV off, which is worse than the 0.26 eV of predicting none, and had the right sign in only 7 of 18 pairs that differ by 0.2 eV or more. Three of the nitrides, including the worst miss, had an amorphous layer at the interface, which the calculation lacks, but it fails without them too. SiGe and interface energies are unchecked. So these values are this method's, and aren't known to be a real contact's.", "properties": {}}, "notes": ["every interface is clean and at 0 K; the search lets the outer 3 to 4 Å of each crystal mix, which for a reactive metal can take up most or all of the contact, as that may be only 11 Å thick", "the search is short and can miss the lowest arrangement, and the barriers have no image lowering or band bending", "the k-mesh is shifted to leave out the zone's centre, so states at a band's very edge aren't sampled; a negative barrier means that the Fermi level lies in the band, and its size is rough", "VASP supplied the band edges' small steps from the k-mesh to the true extrema, and the spin–orbit shift", "SiGe is an ordered crystal, which stands for the alloy with equal parts"], "caution": "Some of these results are doubtful; see the notes after them.", "electron_barrier_eV": 0.76, "hole_barrier_eV": 0.27, "hse06_band_gap_eV": 1.03, "interface_energy_J_per_m2": 0.65, "interface_energy_with_no_reservoir_J_per_m2": 0.81, "values_are": "means over the cells", "cells_without_a_result": 0, "barrier_standard_error_eV": 0.07, "barrier_standard_error_is": "from the 0.14 eV by which such a contact's cells usually scatter", "chemical_potentials_against_the_elements_eV": {"Si": 0.01, "Ge": 0.01, "Pd": -0.31, "Bi": -0.15}, "cells": [{"contact_face": "(100)", "contact_strains_percent": [-3.0, -3.4], "area_angstrom2": 92.2, "formula": "Bi32Ge48Pd27Si54", "electron_barrier_eV": 0.7, "hole_barrier_eV": 0.33, "interface_energy_J_per_m2": 0.5, "k_mesh": [6, 2, 1], "largest_force_eV_per_angstrom": 0.057, "relaxation_settled": true, "thickest_mixed_layer_angstrom": 1.5, "contact_atoms": 59, "contact_atoms_over_3.6_angstrom_from_the_semiconductors": 30, "structure_from_the_learned_potential": {"lattice_angstrom": [[3.921, 3.921, 0.0], [-11.762, 11.762, 0.0], [-3.989, 5.89, 38.825]], "species": ["Bi", "Bi", "Bi", "Bi", "Bi", "Bi", "Bi", "Bi", "Pd", "Pd", "Pd", "Pd", "Pd", "Pd", "Pd", "Si", "Pd", "Si", "Si", "Si", "Si", "Pd", "Si", "Pd", "Ge", "Ge", "Ge", "Ge", "Ge", "Ge", "Si", "Si", "Si", "Si", "Si", "Si", "Ge", "Ge", "Ge", "Ge", "Ge", "Ge", "Si", "Si", "Si", "Si", "Si", "Si", "Ge", "Ge", "Ge", "Ge", "Ge", "Ge", "Si", "Si", "Si", "Si", "Si", "Si", "Ge", "Ge", "Ge", "Ge", "Ge", "Ge", "Si", "Si", "Si", "Si", "Si", "Si", "Ge", "Ge", "Ge", "Ge", "Ge", "Ge", "Si", "Si", "Si", "Si", "Si", "Si", "Ge", "Ge", "Ge", "Ge", "Ge", "Ge", "Si", "Si", "Si", "Si", "Si", "Si", "Ge", "Ge", "Ge", "Ge", "Ge", "Ge", "Si", "Si", "Si", "Si", "Si", "Si", "Ge", "Ge", "Ge", "Ge", "Ge", "Ge", "Si", "Si", "Si", "Si", "Si", "Si", "Pd", "Pd", "Pd", "Pd", "Pd", "Pd", "Pd", "Pd", "Pd", "Bi", "Bi", "Bi", "Bi", "Bi", "Bi", "Bi", "Bi", "Bi", "Bi", "Bi", "Bi", "Bi", "Bi", "Bi", "Bi", "Pd", "Pd", "Pd", "Pd", "Pd", "Pd", "Pd", "Pd", "Bi", "Bi", "Bi", "Bi", "Bi", "Bi", "Bi", "Bi"], "cartesian_positions_angstrom": [[-0.715, 7.088, -15.908], [-6.996, 13.249, -15.546], [1.688, 4.868, -15.433], [-7.287, 9.856, -15.156], [-3.557, 9.896, -14.88], [-4.36, 6.808, -15.186], [1.378, 1.46, -14.636], [-2.26, 4.487, -13.83], [-5.345, 11.68, -13.741], [-9.38, 10.718, -13.603], [-2.252, 7.675, -13.442], [0.093, 5.946, -13.229], [-0.955, 2.111, -13.163], [-8.284, 13.303, -12.865], [-5.935, 9.072, -12.797], [2.378, 3.707, -12.808], [-5.612, 6.351, -12.663], [-7.347, 11.145, -12.361], [-0.384, 7.999, -11.95], [-3.782, 11.614, -11.911], [0.234, 3.875, -11.886], [-11.171, 11.914, -11.898], [-3.937, 7.888, -11.835], [-5.967, 12.891, -11.371], [-0.043, 5.939, -10.542], [-7.638, 9.745, -10.449], [-0.068, 1.954, -10.437], [-7.945, 14.048, -10.42], [-3.873, 9.776, -10.362], [-3.991, 5.911, -10.406], [-1.97, 5.862, -9.105], [1.891, 5.917, -9.088], [-9.775, 9.796, -9.078], [1.899, 2.009, -9.048], [-1.951, 9.793, -8.954], [-5.806, 9.785, -8.949], [-9.779, 11.779, -7.686], [1.934, 3.966, -7.65], [-1.969, 3.929, -7.664], [-1.955, 7.798, -7.639], [-5.878, 11.787, -7.62], [-5.873, 7.828, -7.572], [-7.851, 7.846, -6.223], [-7.845, 11.766, -6.249], [0.003, 7.836, -6.249], [-3.9, 7.832, -6.227], [0.004, 0.007, -6.275], [-0.014, 3.926, -6.249], [-7.841, 9.802, -4.852], [-7.841, 13.722, -4.852], [-3.921, 5.881, -4.852], [-3.921, 9.802, -4.852], [0.0, 1.96, -4.852], [0.0, 5.881, -4.852], [-5.881, 5.881, -3.465], [-5.881, 9.802, -3.465], [1.96, 5.881, -3.465], [-1.96, 5.881, -3.465], [-9.802, 9.802, -3.465], [1.96, 1.96, -3.465], [-5.881, 7.841, -2.079], [-5.881, 11.762, -2.079], [-1.96, 3.921, -2.079], [-1.96, 7.841, -2.079], [-9.802, 11.762, -2.079], [1.96, 3.921, -2.079], [0.0, 7.841, -0.693], [-3.921, 7.841, -0.693], [0.0, 0.0, -0.693], [0.0, 3.921, -0.693], [-3.921, 11.762, -0.693], [-7.841, 11.762, -0.693], [-3.921, 5.881, 0.693], [-3.921, 9.802, 0.693], [0.0, 1.96, 0.693], [0.0, 5.881, 0.693], [-7.841, 9.802, 0.693], [-7.841, 13.722, 0.693], [1.96, 5.881, 2.079], [-1.96, 5.881, 2.079], [-9.802, 9.802, 2.079], [1.96, 1.96, 2.079], [-5.881, 5.881, 2.079], [-5.881, 9.802, 2.079], [-1.96, 3.921, 3.465], [-1.96, 7.841, 3.465], [-9.802, 11.762, 3.465], [1.96, 3.921, 3.465], [-5.881, 7.841, 3.465], [-5.881, 11.762, 3.465], [0.0, 0.0, 4.852], [0.0, 3.921, 4.852], [-3.921, 11.762, 4.852], [-7.841, 11.762, 4.852], [0.0, 7.841, 4.852], [-3.921, 7.841, 4.852], [0.041, 1.966, 6.223], [-0.003, 5.875, 6.277], [-7.827, 9.795, 6.237], [-7.844, 13.731, 6.234], [-3.964, 5.878, 6.229], [-3.915, 9.793, 6.258], [1.973, 2.031, 7.658], [-1.888, 1.937, 7.622], [-5.879, 13.726, 7.606], [-5.877, 9.768, 7.658], [-2.035, 5.857, 7.644], [-5.885, 5.878, 7.682], [-9.744, 11.808, 8.948], [-5.92, 11.749, 8.992], [-1.947, 3.883, 8.99], [-2.046, 7.807, 9.022], [-5.971, 7.829, 9.079], [2.091, 3.963, 9.089], [0.009, 6.975, 10.212], [0.031, 4.515, 10.342], [-7.838, 11.734, 10.487], [-11.572, 11.738, 10.549], [-3.95, 8.043, 10.545], [-4.066, 11.887, 10.563], [-9.735, 9.901, 10.78], [0.677, 2.101, 11.625], [-1.675, 8.081, 11.574], [-1.919, 3.678, 11.583], [-5.907, 7.185, 11.63], [2.094, 4.633, 11.689], [-4.532, 9.907, 11.858], [-8.242, 13.643, 11.894], [-7.356, 9.875, 11.99], [-3.516, 5.951, 12.625], [-0.195, 5.924, 12.956], [-9.872, 11.647, 13.082], [-5.946, 12.126, 13.152], [-2.656, 9.372, 13.916], [-0.924, 2.418, 13.959], [2.233, 3.121, 14.127], [-5.93, 8.699, 14.169], [-4.484, 11.006, 16.522], [-7.417, 13.944, 16.632], [1.313, 5.07, 16.841], [-1.413, 7.816, 16.691], [-7.833, 10.545, 17.181], [0.927, 1.652, 17.418], [-2.018, 4.61, 17.45], [-4.829, 7.504, 17.325], [-5.724, 12.647, 18.495], [3.036, 3.749, 18.631], [0.148, 6.71, 18.836], [-2.796, 9.584, 18.389], [-5.621, 9.777, 18.805], [-8.56, 12.652, 18.918], [0.147, 3.816, 19.117], [-2.729, 6.82, 19.078], [-7.389, 7.91, 19.912], [-10.383, 10.879, 20.168], [-1.579, 1.977, 20.378], [-4.625, 5.059, 20.233], [-6.853, 11.379, 20.846], [1.902, 2.471, 20.906], [-1.155, 5.484, 21.03], [-4.053, 8.571, 20.881]]}, "structure_relaxed_in_r2scan": {"lattice_angstrom": [[3.921, 3.921, 0.0], [-11.762, 11.762, 0.0], [-3.947, 5.945, 38.629]], "species": ["Bi", "Bi", "Bi", "Bi", "Bi", "Bi", "Bi", "Bi", "Pd", "Pd", "Pd", "Pd", "Pd", "Pd", "Pd", "Si", "Pd", "Si", "Si", "Si", "Si", "Pd", "Si", "Pd", "Ge", "Ge", "Ge", "Ge", "Ge", "Ge", "Si", "Si", "Si", "Si", "Si", "Si", "Ge", "Ge", "Ge", "Ge", "Ge", "Ge", "Si", "Si", "Si", "Si", "Si", "Si", "Ge", "Ge", "Ge", "Ge", "Ge", "Ge", "Si", "Si", "Si", "Si", "Si", "Si", "Ge", "Ge", "Ge", "Ge", "Ge", "Ge", "Si", "Si", "Si", "Si", "Si", "Si", "Ge", "Ge", "Ge", "Ge", "Ge", "Ge", "Si", "Si", "Si", "Si", "Si", "Si", "Ge", "Ge", "Ge", "Ge", "Ge", "Ge", "Si", "Si", "Si", "Si", "Si", "Si", "Ge", "Ge", "Ge", "Ge", "Ge", "Ge", "Si", "Si", "Si", "Si", "Si", "Si", "Ge", "Ge", "Ge", "Ge", "Ge", "Ge", "Si", "Si", "Si", "Si", "Si", "Si", "Pd", "Pd", "Pd", "Pd", "Pd", "Pd", "Pd", "Pd", "Pd", "Bi", "Bi", "Bi", "Bi", "Bi", "Bi", "Bi", "Bi", "Bi", "Bi", "Bi", "Bi", "Bi", "Bi", "Bi", "Bi", "Pd", "Pd", "Pd", "Pd", "Pd", "Pd", "Pd", "Pd", "Bi", "Bi", "Bi", "Bi", "Bi", "Bi", "Bi", "Bi"], "cartesian_positions_angstrom": [[-0.77, 7.121, -15.962], [-6.99, 13.189, -15.546], [1.622, 4.925, -15.628], [-7.23, 9.869, -15.199], [-3.523, 9.853, -14.883], [-4.276, 6.8, -15.053], [1.388, 1.301, -14.612], [-2.285, 4.471, -13.795], [-5.241, 11.691, -13.724], [-9.322, 10.65, -13.588], [-2.153, 7.664, -13.354], [0.109, 5.888, -13.27], [-0.98, 2.072, -13.226], [-8.302, 13.269, -12.872], [-5.889, 9.081, -12.876], [2.349, 3.689, -12.821], [-5.684, 6.37, -12.639], [-7.301, 11.142, -12.368], [-0.304, 7.943, -11.869], [-3.73, 11.674, -11.868], [0.213, 3.821, -11.882], [-11.2, 11.868, -11.924], [-3.939, 7.891, -11.844], [-5.964, 12.868, -11.324], [-0.035, 5.88, -10.514], [-7.677, 9.816, -10.4], [-0.045, 1.901, -10.412], [-7.943, 14.071, -10.388], [-3.884, 9.787, -10.37], [-3.994, 5.9, -10.394], [-1.972, 5.864, -9.083], [1.909, 5.889, -9.072], [-9.809, 9.812, -9.03], [1.908, 2.004, -9.019], [-1.961, 9.793, -8.942], [-5.812, 9.795, -8.934], [-9.776, 11.785, -7.651], [1.929, 3.958, -7.626], [-1.971, 3.919, -7.666], [-1.955, 7.803, -7.631], [-5.874, 11.784, -7.605], [-5.874, 7.831, -7.573], [-7.839, 7.848, -6.218], [-7.835, 11.766, -6.233], [0.004, 7.834, -6.248], [-3.903, 7.832, -6.225], [0.001, 0.008, -6.262], [-0.022, 3.924, -6.243], [-7.841, 9.802, -4.852], [-7.841, 13.722, -4.852], [-3.921, 5.881, -4.852], [-3.921, 9.802, -4.852], [0.0, 1.96, -4.852], [0.0, 5.881, -4.852], [-5.881, 5.881, -3.465], [-5.881, 9.802, -3.465], [1.96, 5.881, -3.465], [-1.96, 5.881, -3.465], [-9.802, 9.802, -3.465], [1.96, 1.96, -3.465], [-5.881, 7.841, -2.079], [-5.881, 11.762, -2.079], [-1.96, 3.921, -2.079], [-1.96, 7.841, -2.079], [-9.802, 11.762, -2.079], [1.96, 3.921, -2.079], [0.0, 7.841, -0.693], [-3.921, 7.841, -0.693], [0.0, 0.0, -0.693], [0.0, 3.921, -0.693], [-3.921, 11.762, -0.693], [-7.841, 11.762, -0.693], [-3.921, 5.881, 0.693], [-3.921, 9.802, 0.693], [0.0, 1.96, 0.693], [0.0, 5.881, 0.693], [-7.841, 9.802, 0.693], [-7.841, 13.722, 0.693], [1.96, 5.881, 2.079], [-1.96, 5.881, 2.079], [-9.802, 9.802, 2.079], [1.96, 1.96, 2.079], [-5.881, 5.881, 2.079], [-5.881, 9.802, 2.079], [-1.96, 3.921, 3.465], [-1.96, 7.841, 3.465], [-9.802, 11.762, 3.465], [1.96, 3.921, 3.465], [-5.881, 7.841, 3.465], [-5.881, 11.762, 3.465], [0.0, 0.0, 4.852], [0.0, 3.921, 4.852], [-3.921, 11.762, 4.852], [-7.841, 11.762, 4.852], [0.0, 7.841, 4.852], [-3.921, 7.841, 4.852], [0.038, 1.966, 6.217], [-0.004, 5.875, 6.283], [-7.825, 9.799, 6.244], [-7.841, 13.729, 6.232], [-3.948, 5.881, 6.228], [-3.904, 9.797, 6.258], [1.974, 1.995, 7.636], [-1.885, 1.932, 7.606], [-5.88, 13.722, 7.599], [-5.862, 9.785, 7.651], [-2.033, 5.864, 7.649], [-5.869, 5.903, 7.67], [-9.758, 11.797, 8.98], [-5.899, 11.748, 9.012], [-1.979, 3.87, 8.991], [-2.062, 7.829, 9.014], [-5.973, 7.863, 9.087], [2.063, 3.94, 9.054], [-0.002, 6.894, 10.14], [0.023, 4.486, 10.3], [-7.837, 11.729, 10.447], [-11.615, 11.748, 10.534], [-3.935, 8.115, 10.573], [-4.028, 11.909, 10.582], [-9.766, 9.812, 10.869], [0.593, 2.099, 11.666], [-1.625, 8.014, 11.55], [-1.944, 3.621, 11.571], [-5.856, 7.12, 11.614], [2.021, 4.622, 11.68], [-4.568, 9.956, 11.902], [-8.336, 13.655, 11.834], [-7.38, 9.93, 12.018], [-3.462, 5.905, 12.588], [-0.144, 5.959, 12.993], [-9.859, 11.65, 13.039], [-6.099, 12.131, 13.28], [-2.635, 9.279, 13.889], [-0.942, 2.386, 14.051], [2.202, 3.131, 14.136], [-5.979, 8.66, 14.136], [-4.516, 10.96, 16.323], [-7.347, 14.051, 16.537], [1.244, 5.168, 16.827], [-1.243, 7.788, 16.615], [-7.847, 10.536, 17.068], [0.881, 1.652, 17.44], [-2.056, 4.7, 17.453], [-4.766, 7.451, 17.287], [-5.71, 12.597, 18.308], [2.962, 3.716, 18.538], [0.131, 6.733, 18.9], [-2.8, 9.57, 18.144], [-5.59, 9.766, 18.684], [-8.502, 12.668, 18.77], [0.155, 3.875, 19.148], [-2.72, 6.91, 19.13], [-7.366, 7.885, 19.707], [-10.38, 10.87, 19.936], [-1.542, 1.95, 20.304], [-4.705, 5.176, 20.079], [-6.876, 11.344, 20.683], [1.852, 2.335, 20.82], [-1.217, 5.467, 21.017], [-4.138, 8.653, 20.902]]}}, {"contact_face": "(11-1)", "contact_strains_percent": [4.2, -2.0], "area_angstrom2": 92.2, "formula": "Bi32Ge60Pd22Si54", "electron_barrier_eV": 0.75, "hole_barrier_eV": 0.28, "interface_energy_J_per_m2": 0.61, "k_mesh": [4, 2, 1], "largest_force_eV_per_angstrom": 0.069, "relaxation_settled": true, "thickest_mixed_layer_angstrom": 2.0, "contact_atoms": 54, "contact_atoms_over_3.6_angstrom_from_the_semiconductors": 34, "structure_from_the_learned_potential": {"lattice_angstrom": [[7.841, 0.0, 0.0], [0.0, 11.762, 0.0], [3.647, -3.735, 41.138]], "species": ["Bi", "Bi", "Bi", "Bi", "Ge", "Bi", "Bi", "Pd", "Bi", "Pd", "Bi", "Pd", "Pd", "Ge", "Pd", "Ge", "Ge", "Si", "Ge", "Si", "Si", "Si", "Si", "Ge", "Si", "Ge", "Ge", "Ge", "Ge", "Ge", "Ge", "Si", "Si", "Si", "Si", "Si", "Si", "Ge", "Ge", "Ge", "Ge", "Ge", "Ge", "Si", "Si", "Si", "Si", "Si", "Si", "Ge", "Ge", "Ge", "Ge", "Ge", "Ge", "Si", "Si", "Si", "Si", "Si", "Si", "Ge", "Ge", "Ge", "Ge", "Ge", "Ge", "Si", "Si", "Si", "Si", "Si", "Si", "Ge", "Ge", "Ge", "Ge", "Ge", "Ge", "Si", "Si", "Si", "Si", "Si", "Si", "Ge", "Ge", "Ge", "Ge", "Ge", "Ge", "Si", "Si", "Si", "Si", "Si", "Si", "Ge", "Ge", "Ge", "Ge", "Ge", "Ge", "Si", "Si", "Si", "Si", "Si", "Si", "Ge", "Ge", "Ge", "Ge", "Ge", "Ge", "Si", "Si", "Si", "Si", "Si", "Si", "Ge", "Ge", "Ge", "Ge", "Ge", "Ge", "Pd", "Pd", "Pd", "Pd", "Pd", "Bi", "Bi", "Bi", "Bi", "Bi", "Bi", "Bi", "Bi", "Pd", "Pd", "Pd", "Pd", "Bi", "Bi", "Bi", "Bi", "Bi", "Bi", "Bi", "Bi", "Pd", "Pd", "Pd", "Pd", "Bi", "Bi", "Bi", "Bi", "Bi", "Bi", "Bi", "Bi", "Pd", "Pd", "Pd", "Pd"], "cartesian_positions_angstrom": [[6.653, 0.551, -17.159], [3.823, 3.033, -16.931], [2.38, 6.555, -16.794], [7.462, 8.621, -16.408], [2.039, 0.242, -15.784], [4.523, 9.632, -15.46], [1.013, 3.09, -15.42], [1.797, 9.634, -15.112], [5.814, 5.844, -15.004], [0.624, 6.95, -14.301], [5.296, 1.523, -14.434], [3.425, 7.171, -14.284], [7.831, 0.238, -14.383], [1.923, 4.73, -13.355], [5.902, 8.195, -13.361], [5.925, 3.871, -13.122], [5.946, 10.731, -13.03], [1.945, 8.471, -12.897], [2.009, 10.98, -12.97], [3.848, 4.04, -11.934], [4.059, 7.894, -11.889], [0.098, 4.025, -11.848], [4.017, 11.653, -11.836], [7.717, 7.846, -11.801], [0.019, 11.693, -11.818], [3.892, 1.988, -10.568], [0.044, 1.986, -10.52], [3.927, 5.94, -10.452], [7.812, 5.88, -10.353], [3.947, 9.771, -10.332], [7.826, 9.807, -10.296], [5.878, 1.985, -9.138], [1.978, 1.929, -9.083], [1.973, 5.899, -9.039], [5.846, 5.89, -9.006], [1.974, 9.786, -8.981], [5.875, 9.816, -8.938], [1.973, 3.904, -7.675], [5.872, 3.905, -7.659], [5.876, 0.059, -7.645], [1.972, 11.767, -7.63], [1.961, 7.826, -7.606], [5.876, 7.835, -7.593], [3.926, 0.015, -6.24], [3.917, 3.912, -6.255], [3.916, 7.838, -6.222], [-0.001, 0.015, -6.25], [0.005, 3.915, -6.268], [-0.0, 7.836, -6.226], [3.921, 1.96, -4.852], [3.921, 5.881, -4.852], [3.921, 9.802, -4.852], [0.0, 1.96, -4.852], [0.0, 5.881, -4.852], [0.0, 9.802, -4.852], [5.881, 9.802, -3.465], [5.881, 1.96, -3.465], [5.881, 5.881, -3.465], [1.96, 9.802, -3.465], [1.96, 1.96, -3.465], [1.96, 5.881, -3.465], [5.881, 0.0, -2.079], [5.881, 3.921, -2.079], [5.881, 7.841, -2.079], [1.96, 0.0, -2.079], [1.96, 3.921, -2.079], [1.96, 7.841, -2.079], [0.0, 7.841, -0.693], [0.0, 0.0, -0.693], [0.0, 3.921, -0.693], [3.921, 7.841, -0.693], [3.921, 0.0, -0.693], [3.921, 3.921, -0.693], [0.0, 9.802, 0.693], [0.0, 1.96, 0.693], [0.0, 5.881, 0.693], [3.921, 9.802, 0.693], [3.921, 1.96, 0.693], [3.921, 5.881, 0.693], [1.96, 5.881, 2.079], [1.96, 9.802, 2.079], [1.96, 1.96, 2.079], [5.881, 5.881, 2.079], [5.881, 9.802, 2.079], [5.881, 1.96, 2.079], [1.96, 7.841, 3.465], [1.96, 0.0, 3.465], [1.96, 3.921, 3.465], [5.881, 7.841, 3.465], [5.881, 0.0, 3.465], [5.881, 3.921, 3.465], [3.921, 3.921, 4.852], [3.921, 7.841, 4.852], [3.921, 0.0, 4.852], [7.841, 3.921, 4.852], [7.841, 7.841, 4.852], [7.841, 0.0, 4.852], [3.944, 5.874, 6.252], [3.901, 9.809, 6.231], [3.917, 1.959, 6.251], [7.822, 5.874, 6.248], [7.853, 9.798, 6.231], [7.852, 1.964, 6.248], [5.876, 9.846, 7.576], [1.959, 5.846, 7.598], [5.886, 1.908, 7.63], [1.954, 9.778, 7.65], [1.962, 2.012, 7.666], [5.886, 5.881, 7.701], [1.937, 0.017, 8.996], [1.958, 7.76, 8.994], [5.846, 7.954, 8.998], [5.89, 3.83, 9.038], [5.906, 11.726, 9.053], [1.991, 3.977, 9.1], [7.829, 7.929, 10.362], [3.898, 11.662, 10.382], [3.895, 7.778, 10.428], [7.833, 3.919, 10.476], [0.024, 11.694, 10.49], [3.98, 3.934, 10.503], [7.044, 6.0, 11.502], [3.225, 9.686, 11.691], [3.693, 1.886, 11.722], [0.444, 1.921, 11.865], [0.694, 9.702, 11.83], [4.427, 5.902, 11.843], [4.513, 11.315, 12.909], [7.413, 11.602, 12.998], [-0.014, 4.127, 12.993], [2.13, 1.287, 13.49], [5.966, 6.395, 13.726], [5.684, 1.998, 13.781], [0.974, 6.81, 13.888], [6.166, 9.288, 14.063], [2.476, 3.85, 14.523], [3.153, 10.521, 15.189], [6.996, 4.457, 15.674], [0.424, 0.776, 15.705], [4.183, 6.814, 15.808], [3.262, 1.415, 16.122], [7.138, 7.211, 16.188], [5.23, 9.311, 16.784], [1.311, 3.332, 17.036], [0.249, 9.659, 17.271], [4.148, 3.811, 17.516], [1.42, 6.087, 17.797], [5.337, 0.236, 17.607], [6.02, 6.968, 18.799], [2.146, 1.03, 18.78], [7.249, 3.292, 19.22], [3.374, 9.271, 18.952], [2.286, 3.746, 19.686], [6.268, 9.715, 19.469], [4.285, -0.086, 20.255], [0.291, 5.75, 20.362], [7.127, 0.347, 20.839], [3.197, 6.18, 20.906], [0.551, 8.496, 20.928], [4.366, 2.611, 21.212], [5.12, 9.35, 22.034], [1.092, 3.418, 22.236], [6.276, 5.723, 22.636], [2.428, 11.641, 22.46], [1.289, 6.158, 23.015], [5.193, 0.284, 23.012], [3.279, 2.24, 23.837], [7.328, 8.322, 23.535]]}, "structure_relaxed_in_r2scan": {"lattice_angstrom": [[7.841, 0.0, 0.0], [0.0, 11.762, 0.0], [3.648, -3.686, 41.063]], "species": ["Bi", "Bi", "Bi", "Bi", "Ge", "Bi", "Bi", "Pd", "Bi", "Pd", "Bi", "Pd", "Pd", "Ge", "Pd", "Ge", "Ge", "Si", "Ge", "Si", "Si", "Si", "Si", "Ge", "Si", "Ge", "Ge", "Ge", "Ge", "Ge", "Ge", "Si", "Si", "Si", "Si", "Si", "Si", "Ge", "Ge", "Ge", "Ge", "Ge", "Ge", "Si", "Si", "Si", "Si", "Si", "Si", "Ge", "Ge", "Ge", "Ge", "Ge", "Ge", "Si", "Si", "Si", "Si", "Si", "Si", "Ge", "Ge", "Ge", "Ge", "Ge", "Ge", "Si", "Si", "Si", "Si", "Si", "Si", "Ge", "Ge", "Ge", "Ge", "Ge", "Ge", "Si", "Si", "Si", "Si", "Si", "Si", "Ge", "Ge", "Ge", "Ge", "Ge", "Ge", "Si", "Si", "Si", "Si", "Si", "Si", "Ge", "Ge", "Ge", "Ge", "Ge", "Ge", "Si", "Si", "Si", "Si", "Si", "Si", "Ge", "Ge", "Ge", "Ge", "Ge", "Ge", "Si", "Si", "Si", "Si", "Si", "Si", "Ge", "Ge", "Ge", "Ge", "Ge", "Ge", "Pd", "Pd", "Pd", "Pd", "Pd", "Bi", "Bi", "Bi", "Bi", "Bi", "Bi", "Bi", "Bi", "Pd", "Pd", "Pd", "Pd", "Bi", "Bi", "Bi", "Bi", "Bi", "Bi", "Bi", "Bi", "Pd", "Pd", "Pd", "Pd", "Bi", "Bi", "Bi", "Bi", "Bi", "Bi", "Bi", "Bi", "Pd", "Pd", "Pd", "Pd"], "cartesian_positions_angstrom": [[6.697, 0.56, -17.056], [3.758, 2.934, -16.969], [2.427, 6.532, -16.829], [7.565, 8.68, -16.57], [2.25, 0.461, -15.362], [4.619, 9.566, -15.506], [0.961, 3.1, -15.43], [1.886, 9.686, -15.162], [5.855, 5.859, -14.979], [0.627, 6.974, -14.403], [5.214, 1.526, -14.419], [3.424, 7.11, -14.246], [7.774, 0.192, -14.325], [1.936, 4.725, -13.38], [5.914, 8.186, -13.357], [5.932, 3.872, -13.109], [5.875, 10.757, -13.036], [1.923, 8.498, -13.01], [1.991, 11.006, -12.962], [3.839, 4.013, -11.939], [4.077, 7.872, -11.898], [0.12, 4.025, -11.861], [3.99, 11.628, -11.782], [7.744, 7.867, -11.797], [-0.01, 11.704, -11.805], [3.888, 1.98, -10.559], [0.032, 1.993, -10.518], [3.936, 5.922, -10.467], [7.82, 5.881, -10.37], [3.916, 9.729, -10.319], [7.805, 9.819, -10.298], [5.874, 1.987, -9.135], [1.971, 1.931, -9.084], [1.979, 5.904, -9.044], [5.855, 5.891, -9.013], [1.951, 9.771, -8.967], [5.86, 9.801, -8.934], [1.971, 3.908, -7.682], [5.871, 3.907, -7.663], [5.869, 0.055, -7.652], [1.966, 11.768, -7.637], [1.954, 7.816, -7.598], [5.876, 7.826, -7.592], [3.922, 0.013, -6.242], [3.917, 3.913, -6.257], [3.916, 7.838, -6.222], [-0.005, 0.011, -6.254], [0.005, 3.916, -6.27], [-0.003, 7.832, -6.222], [3.921, 1.96, -4.852], [3.921, 5.881, -4.852], [3.921, 9.802, -4.852], [0.0, 1.96, -4.852], [0.0, 5.881, -4.852], [0.0, 9.802, -4.852], [5.881, 9.802, -3.465], [5.881, 1.96, -3.465], [5.881, 5.881, -3.465], [1.96, 9.802, -3.465], [1.96, 1.96, -3.465], [1.96, 5.881, -3.465], [5.881, 0.0, -2.079], [5.881, 3.921, -2.079], [5.881, 7.841, -2.079], [1.96, 0.0, -2.079], [1.96, 3.921, -2.079], [1.96, 7.841, -2.079], [0.0, 7.841, -0.693], [0.0, 0.0, -0.693], [0.0, 3.921, -0.693], [3.921, 7.841, -0.693], [3.921, 0.0, -0.693], [3.921, 3.921, -0.693], [0.0, 9.802, 0.693], [0.0, 1.96, 0.693], [0.0, 5.881, 0.693], [3.921, 9.802, 0.693], [3.921, 1.96, 0.693], [3.921, 5.881, 0.693], [1.96, 5.881, 2.079], [1.96, 9.802, 2.079], [1.96, 1.96, 2.079], [5.881, 5.881, 2.079], [5.881, 9.802, 2.079], [5.881, 1.96, 2.079], [1.96, 7.841, 3.465], [1.96, 0.0, 3.465], [1.96, 3.921, 3.465], [5.881, 7.841, 3.465], [5.881, 0.0, 3.465], [5.881, 3.921, 3.465], [3.921, 3.921, 4.852], [3.921, 7.841, 4.852], [3.921, 0.0, 4.852], [7.841, 3.921, 4.852], [7.841, 7.841, 4.852], [7.841, 0.0, 4.852], [3.95, 5.876, 6.252], [3.892, 9.813, 6.232], [3.913, 1.954, 6.252], [7.822, 5.876, 6.249], [7.854, 9.801, 6.236], [7.858, 1.961, 6.248], [5.868, 9.838, 7.571], [1.962, 5.852, 7.596], [5.89, 1.91, 7.623], [1.953, 9.788, 7.66], [1.963, 1.992, 7.675], [5.891, 5.882, 7.7], [1.933, 0.012, 9.036], [1.963, 7.77, 8.996], [5.847, 7.949, 9.0], [5.898, 3.834, 9.024], [5.903, 11.723, 9.049], [2.001, 3.968, 9.089], [7.834, 7.938, 10.356], [3.913, 11.665, 10.397], [3.902, 7.763, 10.426], [7.843, 3.909, 10.448], [0.005, 11.674, 10.507], [3.995, 3.947, 10.48], [7.064, 5.987, 11.461], [3.234, 9.684, 11.679], [3.753, 1.906, 11.734], [0.415, 1.921, 11.851], [0.726, 9.685, 11.854], [4.435, 5.895, 11.856], [4.492, 11.316, 12.943], [7.409, 11.579, 12.996], [0.008, 4.134, 12.976], [2.136, 1.285, 13.43], [6.031, 6.43, 13.678], [5.658, 1.968, 13.87], [1.007, 6.846, 13.858], [6.132, 9.29, 14.052], [2.503, 3.864, 14.46], [3.163, 10.523, 15.262], [7.036, 4.51, 15.659], [0.43, 0.781, 15.682], [4.176, 6.718, 15.737], [3.234, 1.441, 16.076], [7.156, 7.272, 16.125], [5.237, 9.274, 16.767], [1.351, 3.353, 16.972], [0.242, 9.693, 17.271], [4.159, 3.896, 17.507], [1.403, 6.098, 17.743], [5.272, 0.2, 17.593], [6.105, 6.972, 18.794], [2.17, 1.068, 18.772], [7.254, 3.27, 19.154], [3.321, 9.151, 18.967], [2.268, 3.777, 19.654], [6.244, 9.732, 19.445], [4.236, -0.168, 20.23], [0.308, 5.708, 20.345], [7.106, 0.406, 20.762], [3.206, 6.263, 20.805], [0.472, 8.466, 20.964], [4.331, 2.574, 21.129], [5.171, 9.382, 22.045], [1.148, 3.474, 22.255], [6.251, 5.74, 22.542], [2.395, 11.653, 22.431], [1.309, 6.248, 22.94], [5.18, 0.372, 22.942], [3.299, 2.278, 23.808], [7.272, 8.224, 23.65]]}}, {"contact_face": "(20-1)", "contact_strains_percent": [0.3, -5.7], "area_angstrom2": 92.2, "formula": "Bi30Ge48Pd20Si45", "electron_barrier_eV": 0.8, "hole_barrier_eV": 0.23, "interface_energy_J_per_m2": 0.73, "depth_of_the_deepest_atom_whose_bonding_differs_from_the_bulks_angstrom": 5.5, "k_mesh": [4, 2, 1], "largest_force_eV_per_angstrom": 0.055, "relaxation_settled": true, "thickest_mixed_layer_angstrom": 1.6, "contact_atoms": 50, "contact_atoms_over_3.6_angstrom_from_the_semiconductors": 26, "structure_from_the_learned_potential": {"lattice_angstrom": [[-7.841, 0.0, 0.0], [-3.921, -11.762, 0.0], [-0.947, 2.065, 35.203]], "species": ["Bi", "Bi", "Bi", "Bi", "Bi", "Bi", "Pd", "Pd", "Bi", "Bi", "Bi", "Bi", "Bi", "Bi", "Pd", "Pd", "Pd", "Pd", "Pd", "Ge", "Ge", "Ge", "Ge", "Ge", "Ge", "Si", "Si", "Si", "Si", "Si", "Si", "Ge", "Ge", "Ge", "Ge", "Ge", "Ge", "Si", "Si", "Si", "Si", "Si", "Si", "Ge", "Ge", "Ge", "Ge", "Ge", "Ge", "Si", "Si", "Si", "Si", "Si", "Si", "Ge", "Ge", "Ge", "Ge", "Ge", "Ge", "Si", "Si", "Si", "Si", "Si", "Si", "Ge", "Ge", "Ge", "Ge", "Ge", "Ge", "Si", "Si", "Si", "Si", "Si", "Si", "Ge", "Ge", "Ge", "Ge", "Ge", "Ge", "Si", "Si", "Si", "Si", "Si", "Si", "Ge", "Ge", "Ge", "Ge", "Ge", "Ge", "Si", "Si", "Si", "Si", "Si", "Si", "Ge", "Pd", "Ge", "Ge", "Ge", "Ge", "Ge", "Si", "Si", "Pd", "Si", "Bi", "Bi", "Pd", "Pd", "Bi", "Bi", "Pd", "Bi", "Pd", "Pd", "Bi", "Bi", "Bi", "Bi", "Bi", "Bi", "Bi", "Bi", "Bi", "Bi", "Pd", "Pd", "Pd", "Pd", "Pd", "Pd", "Bi", "Bi", "Bi"], "cartesian_positions_angstrom": [[-1.948, -3.755, -15.847], [-8.182, -7.911, -15.554], [-6.034, -5.098, -15.598], [-7.082, -11.774, -15.38], [-4.678, -9.018, -15.387], [-7.591, -1.274, -15.323], [-2.067, -2.0, -13.717], [-6.91, -9.576, -13.693], [-2.238, -6.07, -13.583], [-4.839, -2.418, -13.381], [-9.758, -10.076, -13.299], [-5.953, -7.07, -12.863], [-4.921, -11.477, -12.396], [-8.0, -3.789, -12.232], [-3.782, -0.08, -12.087], [-8.422, -7.876, -11.99], [-3.496, -7.848, -11.918], [-3.098, -3.918, -11.86], [-10.259, -11.656, -10.895], [-7.861, -9.841, -10.568], [-3.888, -5.812, -10.495], [-3.906, -1.972, -10.485], [-7.896, -6.008, -10.455], [-7.89, -1.812, -10.356], [-3.923, -9.585, -10.306], [-5.885, -5.873, -9.114], [-5.864, -1.933, -9.065], [-1.983, -5.895, -9.029], [-5.944, -9.798, -9.05], [-1.998, -1.926, -9.01], [-9.748, -9.849, -9.02], [-5.889, -7.82, -7.671], [-5.89, -3.933, -7.675], [-1.963, -3.919, -7.64], [-5.895, -11.734, -7.621], [-5.858, -0.02, -7.592], [-9.791, -7.853, -7.629], [-7.833, -7.836, -6.248], [-7.839, -3.919, -6.255], [-3.926, -7.845, -6.259], [-3.934, -3.921, -6.258], [-3.912, 0.002, -6.216], [-0.0, 0.002, -6.243], [-7.841, -5.881, -4.852], [-7.841, -1.96, -4.852], [-3.921, -5.881, -4.852], [-3.921, -1.96, -4.852], [-7.841, -9.802, -4.852], [-3.921, -9.802, -4.852], [-5.881, -9.802, -3.465], [-5.881, -5.881, -3.465], [-9.802, -9.802, -3.465], [-1.96, -5.881, -3.465], [-1.96, -1.96, -3.465], [-5.881, -1.96, -3.465], [-5.881, -7.841, -2.079], [-5.881, -3.921, -2.079], [-9.802, -7.841, -2.079], [-1.96, -3.921, -2.079], [-5.881, -11.762, -2.079], [-9.802, -11.762, -2.079], [-3.921, -11.762, -0.693], [-3.921, -7.841, -0.693], [-7.841, -11.762, -0.693], [-7.841, -7.841, -0.693], [-7.841, -3.921, -0.693], [-3.921, -3.921, -0.693], [-3.921, -9.802, 0.693], [-3.921, -5.881, 0.693], [-7.841, -9.802, 0.693], [-7.841, -5.881, 0.693], [-7.841, -1.96, 0.693], [-3.921, -1.96, 0.693], [-5.881, -1.96, 2.079], [-9.802, -9.802, 2.079], [-1.96, -1.96, 2.079], [-5.881, -9.802, 2.079], [-5.881, -5.881, 2.079], [-1.96, -5.881, 2.079], [-9.802, -11.762, 3.465], [-9.802, -7.841, 3.465], [-5.881, -11.762, 3.465], [-5.881, -7.841, 3.465], [-5.881, -3.921, 3.465], [-1.96, -3.921, 3.465], [-3.921, -3.921, 4.852], [-7.841, -11.762, 4.852], [-7.841, -3.921, 4.852], [-3.921, -11.762, 4.852], [-3.921, -7.841, 4.852], [-7.841, -7.841, 4.852], [-3.9, -1.973, 6.324], [-7.805, -9.799, 6.261], [-7.861, -1.966, 6.274], [-3.895, -9.807, 6.184], [-3.95, -5.872, 6.21], [-7.862, -5.881, 6.194], [-1.976, -5.804, 7.545], [-5.927, -5.906, 7.582], [-5.922, -2.015, 7.702], [-9.855, -9.769, 7.65], [-1.916, -1.955, 7.777], [-5.744, -9.88, 7.681], [-9.929, -7.712, 8.934], [-7.768, -10.064, 8.994], [-5.884, -7.837, 8.994], [-5.984, 0.011, 9.063], [-5.988, -4.036, 9.069], [-1.772, -4.002, 9.109], [-1.743, -0.02, 9.265], [-7.941, -7.772, 10.234], [-3.861, -4.16, 10.351], [-7.88, -5.114, 10.536], [-4.018, -0.097, 10.594], [-3.973, -7.023, 10.876], [-11.236, -10.819, 11.433], [-3.516, -2.135, 11.686], [-8.341, -9.732, 11.73], [-6.264, -2.944, 11.84], [-1.457, -3.834, 12.746], [-4.185, -4.593, 12.798], [-7.987, -7.041, 12.817], [-5.355, -0.402, 12.936], [-10.548, -8.336, 12.959], [-6.402, -11.501, 13.039], [-7.502, -1.101, 14.74], [-4.901, -8.871, 14.66], [-4.145, -2.304, 14.726], [-6.157, -5.057, 14.828], [-2.926, -6.2, 14.785], [-9.354, -10.03, 14.724], [-1.187, -3.705, 16.495], [-6.449, -11.469, 16.562], [-7.751, -7.721, 16.727], [-6.255, -2.83, 16.591], [-3.716, -10.638, 16.471], [-4.983, -6.857, 16.64], [-7.062, -5.275, 17.906], [-0.578, -1.304, 17.899], [-5.811, -9.2, 18.104], [-4.315, -4.419, 17.967], [-5.658, -0.381, 17.89], [-3.009, -8.386, 17.992]]}, "structure_relaxed_in_r2scan": {"lattice_angstrom": [[-7.841, 0.0, 0.0], [-3.921, -11.762, 0.0], [-1.033, 1.981, 35.134]], "species": ["Bi", "Bi", "Bi", "Bi", "Bi", "Bi", "Pd", "Pd", "Bi", "Bi", "Bi", "Bi", "Bi", "Bi", "Pd", "Pd", "Pd", "Pd", "Pd", "Ge", "Ge", "Ge", "Ge", "Ge", "Ge", "Si", "Si", "Si", "Si", "Si", "Si", "Ge", "Ge", "Ge", "Ge", "Ge", "Ge", "Si", "Si", "Si", "Si", "Si", "Si", "Ge", "Ge", "Ge", "Ge", "Ge", "Ge", "Si", "Si", "Si", "Si", "Si", "Si", "Ge", "Ge", "Ge", "Ge", "Ge", "Ge", "Si", "Si", "Si", "Si", "Si", "Si", "Ge", "Ge", "Ge", "Ge", "Ge", "Ge", "Si", "Si", "Si", "Si", "Si", "Si", "Ge", "Ge", "Ge", "Ge", "Ge", "Ge", "Si", "Si", "Si", "Si", "Si", "Si", "Ge", "Ge", "Ge", "Ge", "Ge", "Ge", "Si", "Si", "Si", "Si", "Si", "Si", "Ge", "Pd", "Ge", "Ge", "Ge", "Ge", "Ge", "Si", "Si", "Pd", "Si", "Bi", "Bi", "Pd", "Pd", "Bi", "Bi", "Pd", "Bi", "Pd", "Pd", "Bi", "Bi", "Bi", "Bi", "Bi", "Bi", "Bi", "Bi", "Bi", "Bi", "Pd", "Pd", "Pd", "Pd", "Pd", "Pd", "Bi", "Bi", "Bi"], "cartesian_positions_angstrom": [[-1.833, -3.739, -15.784], [-8.103, -7.903, -15.56], [-6.184, -5.046, -15.566], [-7.004, -11.659, -15.444], [-4.766, -9.043, -15.423], [-7.624, -1.211, -15.302], [-2.108, -1.918, -13.726], [-6.96, -9.577, -13.622], [-2.344, -6.132, -13.574], [-4.866, -2.49, -13.556], [-9.798, -10.197, -13.276], [-6.076, -7.062, -12.782], [-4.917, -11.515, -12.312], [-8.056, -3.811, -12.226], [-3.803, -0.123, -12.105], [-8.518, -7.928, -11.935], [-3.625, -7.887, -11.945], [-3.16, -3.944, -11.973], [-10.257, -11.671, -10.847], [-7.851, -9.892, -10.549], [-3.866, -5.818, -10.503], [-3.849, -2.035, -10.502], [-7.888, -5.979, -10.444], [-7.872, -1.847, -10.341], [-3.916, -9.586, -10.259], [-5.87, -5.868, -9.114], [-5.807, -1.943, -9.077], [-1.972, -5.917, -9.016], [-5.941, -9.808, -9.031], [-1.98, -1.936, -8.994], [-9.727, -9.84, -9.003], [-5.892, -7.815, -7.669], [-5.891, -3.93, -7.675], [-1.958, -3.931, -7.641], [-5.89, -11.748, -7.614], [-5.836, -0.031, -7.598], [-9.792, -7.856, -7.615], [-7.83, -7.834, -6.239], [-7.838, -3.92, -6.252], [-3.931, -7.849, -6.254], [-3.93, -3.921, -6.258], [-3.901, 0.004, -6.208], [0.011, 0.001, -6.245], [-7.841, -5.881, -4.852], [-7.841, -1.96, -4.852], [-3.921, -5.881, -4.852], [-3.921, -1.96, -4.852], [-7.841, -9.802, -4.852], [-3.921, -9.802, -4.852], [-5.881, -9.802, -3.465], [-5.881, -5.881, -3.465], [-9.802, -9.802, -3.465], [-1.96, -5.881, -3.465], [-1.96, -1.96, -3.465], [-5.881, -1.96, -3.465], [-5.881, -7.841, -2.079], [-5.881, -3.921, -2.079], [-9.802, -7.841, -2.079], [-1.96, -3.921, -2.079], [-5.881, -11.762, -2.079], [-9.802, -11.762, -2.079], [-3.921, -11.762, -0.693], [-3.921, -7.841, -0.693], [-7.841, -11.762, -0.693], [-7.841, -7.841, -0.693], [-7.841, -3.921, -0.693], [-3.921, -3.921, -0.693], [-3.921, -9.802, 0.693], [-3.921, -5.881, 0.693], [-7.841, -9.802, 0.693], [-7.841, -5.881, 0.693], [-7.841, -1.96, 0.693], [-3.921, -1.96, 0.693], [-5.881, -1.96, 2.079], [-9.802, -9.802, 2.079], [-1.96, -1.96, 2.079], [-5.881, -9.802, 2.079], [-5.881, -5.881, 2.079], [-1.96, -5.881, 2.079], [-9.802, -11.762, 3.465], [-9.802, -7.841, 3.465], [-5.881, -11.762, 3.465], [-5.881, -7.841, 3.465], [-5.881, -3.921, 3.465], [-1.96, -3.921, 3.465], [-3.921, -3.921, 4.852], [-7.841, -11.762, 4.852], [-7.841, -3.921, 4.852], [-3.921, -11.762, 4.852], [-3.921, -7.841, 4.852], [-7.841, -7.841, 4.852], [-3.882, -1.967, 6.33], [-7.804, -9.795, 6.256], [-7.838, -1.965, 6.269], [-3.918, -9.81, 6.19], [-3.922, -5.867, 6.204], [-7.843, -5.881, 6.189], [-1.947, -5.813, 7.543], [-5.893, -5.914, 7.556], [-5.899, -2.037, 7.704], [-9.877, -9.779, 7.626], [-1.883, -1.98, 7.777], [-5.738, -9.872, 7.717], [-9.887, -7.733, 8.929], [-7.814, -10.034, 8.953], [-5.834, -7.813, 8.995], [-5.951, -0.008, 9.049], [-5.948, -4.066, 9.066], [-1.74, -4.014, 9.114], [-1.797, -0.042, 9.285], [-7.877, -7.759, 10.229], [-3.826, -4.207, 10.402], [-7.828, -5.047, 10.583], [-3.999, -0.056, 10.57], [-3.923, -7.066, 10.86], [-11.393, -10.98, 11.263], [-3.473, -2.102, 11.633], [-8.325, -9.698, 11.724], [-6.231, -2.883, 11.793], [-1.411, -3.75, 12.895], [-4.141, -4.48, 12.867], [-8.021, -6.962, 12.784], [-5.334, -0.368, 12.873], [-10.553, -8.379, 12.945], [-6.446, -11.465, 13.059], [-7.489, -1.097, 14.708], [-4.897, -8.871, 14.642], [-4.279, -2.271, 14.821], [-6.138, -5.043, 14.81], [-2.965, -6.24, 14.785], [-9.449, -10.075, 14.746], [-1.275, -3.742, 16.418], [-6.555, -11.55, 16.502], [-7.834, -7.726, 16.633], [-6.363, -2.836, 16.643], [-3.759, -10.642, 16.497], [-5.009, -6.873, 16.642], [-7.11, -5.322, 17.803], [-0.632, -1.29, 17.757], [-5.851, -9.245, 17.944], [-4.404, -4.409, 17.993], [-5.679, -0.437, 17.999], [-3.011, -8.353, 17.993]]}}, {"contact_face": "(110)", "contact_strains_percent": [4.7, -3.0], "area_angstrom2": 76.9, "formula": "Bi31Ge47Pd16Si40", "electron_barrier_eV": 0.78, "hole_barrier_eV": 0.25, "interface_energy_J_per_m2": 0.76, "k_mesh": [6, 2, 1], "largest_force_eV_per_angstrom": 0.067, "relaxation_settled": true, "thickest_mixed_layer_angstrom": 0.7, "contact_atoms": 47, "contact_atoms_over_3.6_angstrom_from_the_semiconductors": 33, "structure_from_the_learned_potential": {"lattice_angstrom": [[3.921, 3.921, 0.0], [-11.762, 7.841, 0.0], [1.584, -1.437, 40.443]], "species": ["Bi", "Bi", "Pd", "Pd", "Bi", "Bi", "Bi", "Bi", "Pd", "Bi", "Bi", "Ge", "Ge", "Ge", "Ge", "Ge", "Ge", "Si", "Si", "Si", "Si", "Si", "Ge", "Ge", "Ge", "Ge", "Ge", "Si", "Si", "Si", "Si", "Si", "Ge", "Ge", "Ge", "Ge", "Ge", "Si", "Si", "Si", "Si", "Si", "Ge", "Ge", "Ge", "Ge", "Ge", "Si", "Si", "Si", "Si", "Si", "Ge", "Ge", "Ge", "Ge", "Ge", "Si", "Si", "Si", "Si", "Si", "Ge", "Ge", "Ge", "Ge", "Ge", "Si", "Si", "Si", "Si", "Si", "Ge", "Ge", "Ge", "Ge", "Ge", "Si", "Si", "Si", "Si", "Si", "Ge", "Ge", "Ge", "Ge", "Ge", "Si", "Si", "Si", "Si", "Si", "Ge", "Ge", "Ge", "Ge", "Ge", "Pd", "Ge", "Pd", "Bi", "Pd", "Bi", "Bi", "Bi", "Bi", "Pd", "Pd", "Bi", "Bi", "Bi", "Bi", "Pd", "Pd", "Bi", "Bi", "Bi", "Bi", "Pd", "Pd", "Bi", "Bi", "Bi", "Bi", "Pd", "Pd", "Bi", "Bi", "Bi", "Bi", "Pd", "Pd", "Bi", "Bi"], "cartesian_positions_angstrom": [[-3.126, 5.983, -15.14], [-9.355, 9.947, -15.126], [-0.31, 0.77, -14.841], [-5.826, 4.689, -14.321], [-0.83, 3.494, -14.014], [-6.215, 7.513, -13.697], [-10.046, 7.024, -13.636], [-3.83, 3.515, -12.446], [1.021, 1.903, -12.604], [-3.596, 7.809, -12.155], [2.809, 4.066, -12.12], [-8.153, 7.863, -11.748], [-3.843, 5.596, -10.498], [-7.926, 9.917, -10.416], [0.02, 5.36, -10.393], [0.039, 2.676, -10.418], [-7.88, 5.907, -10.326], [-5.829, 5.859, -9.085], [-1.933, 2.003, -9.081], [-1.933, 5.794, -9.042], [-5.942, 9.805, -9.025], [1.913, 2.054, -8.99], [-1.955, 7.809, -7.685], [-9.835, 7.872, -7.648], [-5.879, 7.822, -7.65], [2.022, 3.99, -7.607], [-1.992, 3.898, -7.601], [0.017, 0.007, -6.212], [-3.909, 7.842, -6.262], [-7.853, 7.836, -6.263], [0.011, 3.929, -6.256], [-3.946, 3.914, -6.238], [0.0, 1.96, -4.852], [-7.841, 5.881, -4.852], [-7.841, 9.802, -4.852], [0.0, 5.881, -4.852], [-3.921, 5.881, -4.852], [-5.881, 9.802, -3.465], [-1.96, 5.881, -3.465], [-5.881, 5.881, -3.465], [1.96, 1.96, -3.465], [-1.96, 1.96, -3.465], [-9.802, 7.841, -2.079], [-5.881, 3.921, -2.079], [-5.881, 7.841, -2.079], [1.96, 3.921, -2.079], [-1.96, 3.921, -2.079], [-3.921, 7.841, -0.693], [0.0, 3.921, -0.693], [-3.921, 3.921, -0.693], [-7.841, 7.841, -0.693], [0.0, 0.0, -0.693], [-7.841, 5.881, 0.693], [0.0, 5.881, 0.693], [-3.921, 5.881, 0.693], [-7.841, 9.802, 0.693], [0.0, 1.96, 0.693], [-1.96, 5.881, 2.079], [1.96, 1.96, 2.079], [-1.96, 1.96, 2.079], [-5.881, 5.881, 2.079], [-5.881, 9.802, 2.079], [-5.881, 3.921, 3.465], [1.96, 3.921, 3.465], [-1.96, 3.921, 3.465], [-5.881, 7.841, 3.465], [-9.802, 7.841, 3.465], [0.0, 3.921, 4.852], [-7.841, 7.841, 4.852], [0.0, 0.0, 4.852], [-3.921, 3.921, 4.852], [-3.921, 7.841, 4.852], [0.007, 5.879, 6.256], [-7.839, 9.792, 6.236], [-0.009, 1.967, 6.241], [-3.924, 5.884, 6.235], [-7.835, 5.878, 6.248], [-9.805, 9.787, 7.616], [-1.973, 5.892, 7.628], [-5.885, 9.762, 7.631], [-5.87, 5.895, 7.642], [-1.951, 1.973, 7.663], [-9.808, 7.813, 8.981], [1.996, 3.895, 9.016], [-5.877, 3.93, 9.018], [-1.996, 3.96, 9.05], [-5.86, 7.826, 9.073], [0.022, 4.003, 10.367], [-7.791, 11.684, 10.461], [-7.896, 7.764, 10.419], [-3.971, 3.95, 10.478], [-3.867, 7.892, 10.466], [-0.268, 1.989, 11.624], [-7.768, 9.682, 11.842], [-3.942, 5.931, 11.839], [0.139, 5.909, 11.891], [-7.98, 5.893, 11.938], [-9.942, 8.399, 12.528], [-5.927, 6.566, 13.198], [-5.93, 9.21, 13.414], [1.403, 3.376, 13.56], [-1.85, 2.296, 13.448], [-1.961, 5.244, 13.676], [-8.284, 8.752, 14.845], [-11.633, 8.329, 14.996], [-5.434, 4.322, 15.124], [-6.096, 7.094, 15.63], [-0.315, 3.271, 15.714], [0.901, 5.964, 16.059], [-4.79, 9.583, 16.099], [-3.786, 6.384, 17.246], [-9.806, 10.465, 17.309], [-6.462, 4.999, 17.693], [-0.738, 1.175, 17.664], [-6.94, 7.822, 18.364], [-1.276, 3.964, 18.329], [-10.443, 7.438, 18.96], [-4.506, 3.484, 19.163], [0.71, 2.362, 19.8], [-5.032, 6.287, 19.846], [1.918, 4.898, 20.205], [-3.807, 8.804, 20.236], [-2.752, 5.571, 21.388], [-8.708, 9.434, 21.223], [-5.421, 4.149, 21.805], [-11.444, 8.04, 21.641], [-5.996, 6.877, 22.558], [-0.2, 2.999, 22.436], [-5.519, 10.432, 22.982], [0.411, 6.492, 23.376], [-9.994, 9.276, 23.76], [-3.925, 5.382, 23.953], [-8.848, 11.843, 24.184], [-2.601, 7.874, 24.41]]}, "structure_relaxed_in_r2scan": {"lattice_angstrom": [[3.921, 3.921, 0.0], [-11.762, 7.841, 0.0], [1.594, -1.421, 40.407]], "species": ["Bi", "Bi", "Pd", "Pd", "Bi", "Bi", "Bi", "Bi", "Pd", "Bi", "Bi", "Ge", "Ge", "Ge", "Ge", "Ge", "Ge", "Si", "Si", "Si", "Si", "Si", "Ge", "Ge", "Ge", "Ge", "Ge", "Si", "Si", "Si", "Si", "Si", "Ge", "Ge", "Ge", "Ge", "Ge", "Si", "Si", "Si", "Si", "Si", "Ge", "Ge", "Ge", "Ge", "Ge", "Si", "Si", "Si", "Si", "Si", "Ge", "Ge", "Ge", "Ge", "Ge", "Si", "Si", "Si", "Si", "Si", "Ge", "Ge", "Ge", "Ge", "Ge", "Si", "Si", "Si", "Si", "Si", "Ge", "Ge", "Ge", "Ge", "Ge", "Si", "Si", "Si", "Si", "Si", "Ge", "Ge", "Ge", "Ge", "Ge", "Si", "Si", "Si", "Si", "Si", "Ge", "Ge", "Ge", "Ge", "Ge", "Pd", "Ge", "Pd", "Bi", "Pd", "Bi", "Bi", "Bi", "Bi", "Pd", "Pd", "Bi", "Bi", "Bi", "Bi", "Pd", "Pd", "Bi", "Bi", "Bi", "Bi", "Pd", "Pd", "Bi", "Bi", "Bi", "Bi", "Pd", "Pd", "Bi", "Bi", "Bi", "Bi", "Pd", "Pd", "Bi", "Bi"], "cartesian_positions_angstrom": [[-3.138, 5.958, -15.137], [-9.354, 9.958, -15.134], [-0.33, 0.753, -14.768], [-5.91, 4.685, -14.342], [-0.82, 3.467, -13.882], [-6.282, 7.533, -13.7], [-10.026, 7.012, -13.668], [-3.867, 3.472, -12.433], [1.058, 1.836, -12.56], [-3.625, 7.798, -12.171], [2.772, 4.048, -12.107], [-8.205, 7.871, -11.715], [-3.831, 5.583, -10.496], [-7.905, 9.915, -10.404], [0.042, 5.344, -10.344], [0.049, 2.671, -10.397], [-7.871, 5.906, -10.333], [-5.822, 5.86, -9.089], [-1.912, 2.009, -9.052], [-1.93, 5.8, -9.031], [-5.926, 9.802, -9.012], [1.927, 2.053, -8.974], [-1.959, 7.817, -7.685], [-9.824, 7.874, -7.643], [-5.88, 7.818, -7.65], [2.031, 3.988, -7.593], [-1.984, 3.904, -7.586], [0.028, 0.006, -6.205], [-3.913, 7.842, -6.26], [-7.847, 7.835, -6.26], [0.018, 3.931, -6.246], [-3.948, 3.915, -6.235], [0.0, 1.96, -4.852], [-7.841, 5.881, -4.852], [-7.841, 9.802, -4.852], [0.0, 5.881, -4.852], [-3.921, 5.881, -4.852], [-5.881, 9.802, -3.465], [-1.96, 5.881, -3.465], [-5.881, 5.881, -3.465], [1.96, 1.96, -3.465], [-1.96, 1.96, -3.465], [-9.802, 7.841, -2.079], [-5.881, 3.921, -2.079], [-5.881, 7.841, -2.079], [1.96, 3.921, -2.079], [-1.96, 3.921, -2.079], [-3.921, 7.841, -0.693], [0.0, 3.921, -0.693], [-3.921, 3.921, -0.693], [-7.841, 7.841, -0.693], [0.0, 0.0, -0.693], [-7.841, 5.881, 0.693], [0.0, 5.881, 0.693], [-3.921, 5.881, 0.693], [-7.841, 9.802, 0.693], [0.0, 1.96, 0.693], [-1.96, 5.881, 2.079], [1.96, 1.96, 2.079], [-1.96, 1.96, 2.079], [-5.881, 5.881, 2.079], [-5.881, 9.802, 2.079], [-5.881, 3.921, 3.465], [1.96, 3.921, 3.465], [-1.96, 3.921, 3.465], [-5.881, 7.841, 3.465], [-9.802, 7.841, 3.465], [0.0, 3.921, 4.852], [-7.841, 7.841, 4.852], [0.0, 0.0, 4.852], [-3.921, 3.921, 4.852], [-3.921, 7.841, 4.852], [0.011, 5.877, 6.255], [-7.837, 9.791, 6.235], [-0.008, 1.97, 6.24], [-3.915, 5.884, 6.227], [-7.831, 5.879, 6.246], [-9.804, 9.79, 7.612], [-1.967, 5.892, 7.622], [-5.881, 9.761, 7.624], [-5.857, 5.882, 7.627], [-1.945, 1.98, 7.664], [-9.805, 7.814, 8.975], [1.995, 3.9, 9.014], [-5.868, 3.927, 9.006], [-1.987, 3.964, 9.049], [-5.839, 7.814, 9.049], [0.032, 4.012, 10.368], [-7.791, 11.673, 10.466], [-7.868, 7.739, 10.37], [-3.963, 3.951, 10.468], [-3.855, 7.889, 10.443], [-0.266, 1.998, 11.632], [-7.751, 9.641, 11.814], [-3.948, 5.935, 11.825], [0.157, 5.916, 11.885], [-7.972, 5.89, 11.903], [-10.013, 8.388, 12.517], [-5.932, 6.61, 13.171], [-5.91, 9.218, 13.394], [1.386, 3.445, 13.573], [-1.833, 2.333, 13.464], [-1.968, 5.269, 13.686], [-8.306, 8.804, 14.753], [-11.64, 8.333, 15.021], [-5.384, 4.399, 15.095], [-6.117, 7.156, 15.623], [-0.309, 3.299, 15.737], [0.928, 5.968, 16.084], [-4.778, 9.601, 16.076], [-3.801, 6.423, 17.254], [-9.816, 10.461, 17.32], [-6.454, 5.029, 17.651], [-0.74, 1.167, 17.667], [-6.995, 7.842, 18.333], [-1.276, 3.959, 18.37], [-10.428, 7.418, 18.982], [-4.512, 3.499, 19.112], [0.674, 2.337, 19.79], [-5.089, 6.282, 19.827], [1.943, 4.854, 20.213], [-3.781, 8.777, 20.228], [-2.811, 5.603, 21.43], [-8.772, 9.462, 21.266], [-5.376, 4.151, 21.773], [-11.434, 8.031, 21.658], [-5.951, 6.905, 22.523], [-0.201, 3.0, 22.456], [-5.53, 10.428, 23.017], [0.399, 6.44, 23.325], [-10.066, 9.261, 23.808], [-3.966, 5.316, 23.997], [-8.852, 11.796, 24.183], [-2.642, 7.836, 24.317]]}}], "notes_on_the_results": {"notes": ["in 2 of its 4 cells the two crystals have mixed, so the interface isn't abrupt: the barrier there is that of the mixed layer found, and not of the contact's own crystal and face, and the interface energy includes the heat of that reaction, as far as this thin cell and short search let it go", "the search could add or remove atoms at the chemical potentials given, as if from a reservoir, and the interface energy includes what that gained; had the two crystals been their only source, with pure elements left over, the same cells would give 0.81 J/m², or less if those elements reacted in turn"]}, "run_times": ["structure search with the learned potential PET-MAD, 5 runs (134 to 168 atoms): 486 to 747 s each on 16 vCPUs (AMD EPYC, Intel Xeon).", "r²SCAN relaxation in our DFT code, 4 runs (134 to 168 atoms): 253 to 752 s each on 16 vCPUs (AMD EPYC, Intel Xeon).", "r²SCAN single point in our DFT code (161 atoms): 266 s on 60 vCPUs (AMD EPYC).", "r²SCAN single point in our DFT code, 3 runs (134 to 168 atoms): 181 to 223 s each on 16 vCPUs (AMD EPYC)."]}